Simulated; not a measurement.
{"material": "amorphous Zr₃₆Si₃₅Hf₂₃Ti₆ oxide", "nominal_atomic_percent": {"Hf": 7.67, "O": 66.67, "Si": 11.67, "Ti": 2.0, "Zr": 12.0}, "how_its_cells_were_made": "The learned potential PET-MAD-S 1.6 cooled 6 melts of about 100 atoms (starting temperature 3900 to 4300 K) at 85 to 95 K/ps, with its pressure corrected to DFT's, to 45% of their starting temperature, and then to 300 K in a few ps. VASP, in r²SCAN+rVV10 without spin, then relaxed each glass's atoms and volume at 0 K. Springs kept the hot anions from pairing. So fast a quench leaves more disorder than a real glass has, and the composition may really crystallise or unmix.", "cell": "Number 5 of 6. One cell's values scatter about the glass's.", "atoms_in_the_cell": {"Hf": 8, "O": 68, "Si": 12, "Ti": 2, "Zr": 12}, "structure": {"method": "A learned potential's quench, last relaxed in r²SCAN+rVV10 by our DFT code.", "cubic_cell_side_angstrom": 10.8, "positions_angstrom": {"Hf": [[6.52, 10.19, 10.3], [4.58, 0.08, 2.76], [9.81, 1.58, 6.15], [1.4, 10.08, 1.06], [4.55, 4.12, 2.11], [1.72, 3.62, 5.2], [5.08, 3.6, 5.22], [7.64, 6.88, 10.03]], "O": [[3.71, 9.21, 9.19], [5.11, 10.55, 6.26], [6.48, 3.37, 1.41], [3.19, 2.67, 6.34], [1.57, 8.84, 2.68], [6.18, 9.39, 8.48], [5.8, 5.2, 6.18], [9.57, 8.63, 7.79], [3.47, 3.94, 4.02], [0.67, 7.99, 5.51], [8.12, 0.35, 0.85], [8.15, 0.18, 9.05], [1.43, 10.34, 9.72], [5.15, 7.82, 6.62], [9.54, 6.52, 10.25], [9.3, 2.2, 4.24], [3.85, 6.58, 9.51], [4.41, 6.25, 1.88], [4.2, 8.6, 3.06], [1.35, 1.34, 1.38], [4.72, 1.44, 4.58], [3.15, 4.66, 8.01], [8.75, 4.85, 3.38], [7.22, 9.0, 6.06], [1.08, 1.49, 4.79], [10.11, 7.71, 2.75], [0.79, 3.7, 3.29], [9.6, 10.43, 5.3], [3.43, 10.71, 1.0], [8.12, 8.83, 10.42], [8.47, 9.09, 3.75], [10.13, 1.37, 10.25], [7.72, 6.74, 7.97], [10.18, 4.14, 9.53], [2.57, 3.9, 1.38], [4.33, 1.99, 2.08], [10.46, 9.33, 0.28], [6.71, 0.05, 4.21], [2.43, 10.36, 7.17], [1.49, 5.49, 5.57], [2.12, 7.07, 7.57], [4.59, 3.45, 10.66], [5.53, 8.05, 10.75], [6.06, 3.56, 8.82], [9.23, 2.48, 1.71], [5.93, 4.39, 3.55], [7.76, 7.37, 1.66], [7.62, 0.66, 6.31], [10.44, 6.26, 7.26], [2.04, 2.83, 9.57], [5.87, 1.13, 9.82], [0.44, 3.06, 6.71], [0.13, 5.0, 1.09], [5.59, 2.14, 6.88], [10.47, 10.56, 2.52], [7.83, 2.73, 10.25], [2.93, 10.62, 3.87], [6.1, 9.79, 1.68], [2.8, 8.15, 0.56], [1.85, 6.06, 2.77], [3.51, 1.03, 9.07], [1.35, 5.88, 9.75], [8.91, 2.59, 7.62], [6.82, 2.54, 4.85], [8.57, 6.9, 5.66], [6.51, 7.04, 4.05], [10.67, 0.63, 7.76], [6.71, 5.27, 10.59]], "Si": [[1.0, 6.73, 6.46], [6.14, 1.07, 5.49], [9.12, 7.19, 7.21], [5.84, 9.26, 6.95], [10.71, 5.41, 10.33], [6.35, 3.66, 10.52], [7.97, 10.08, 5.04], [1.34, 4.69, 2.09], [2.74, 10.43, 8.74], [8.82, 1.74, 0.32], [2.58, 6.0, 8.7], [3.98, 8.0, 10.2]], "Ti": [[2.84, 7.52, 2.33], [6.5, 6.8, 5.97]], "Zr": [[0.02, 1.77, 2.96], [8.54, 6.75, 3.55], [8.86, 9.26, 1.52], [0.23, 2.59, 8.74], [3.02, 0.64, 5.61], [9.95, 10.1, 9.11], [3.09, 1.92, 0.41], [4.07, 2.96, 8.44], [7.72, 3.25, 3.14], [5.78, 7.74, 2.17], [10.76, 9.1, 4.05], [7.19, 1.84, 8.27]]}}, "density": {"method": "The volume that VASP's r²SCAN+rVV10 gave after the learned potential's quench.", "known_error": "It was 4% from the measured density (root mean square) in 45 oxide glasses and dense films.", "g_per_cm3": 5.33}, "thermal_conductivity": {"method": "Calculated by the harmonic theory of Allen and Feldman, in r²SCAN+rVV10 without spin, by our plane-wave PAW DFT code. That relaxed the cell's atoms again at its volume, to 0.003 eV/Å, and found its force constants by perturbation theory, at 500 eV and Γ. They were interpolated to 4×4×4 wavevectors, with the long-ranged forces of the Born charges. A mode's diffusivity sums its couplings to the others by the heat flux, and we gave that sum's delta function a Gaussian's standard deviation of 1.3 meV, which is four spacings of the lower half of the modes. The modes have Bose–Einstein statistics, and the structure is frozen at every temperature. Anharmonicity, the long free paths of sound waves, any electrons' heat and a film's interfaces are left out.", "known_error": "It usually reads low, and it failed its check on films. For about 55 bulk oxide glasses at room temperature, it gave a median 0.8 of the measured value, and 0.65 to 1.1 for eight in ten. About a quarter of those were measured as diffusivities, which we multiplied by our own heat capacities. For 19 oxide and nitride films the median was 0.8 too, but that range was 0.5 to 1.6, and it predicted the changes between one laboratory's films no better than assuming none. In–Zn and In–Ga–Zn oxides read 0.45 to 0.75, and no oxide of Hf or Zr could be checked. Other temperatures are nearly unchecked, and the cold values can be much lower still, as Si₃N₄'s was at 100 K.", "at_300_k_w_per_m_k": 0.777, "along_x_y_and_z_at_300_k_w_per_m_k": [0.799, 0.732, 0.799], "by_temperature_w_per_m_k": {"100 K": 0.364, "150 K": 0.515, "200 K": 0.629, "250 K": 0.714, "300 K": 0.777, "400 K": 0.859, "500 K": 0.907, "600 K": 0.937}}, "dielectric_response": {"method": "Perturbation theory in r²SCAN+rVV10 by our DFT code, on a shifted 2×2×2 mesh, with the ions' part from the harmonic modes at Γ. One soft mode can dominate that part in a cell.", "known_error": "These weren't themselves checked against measurements. In 356 oxide cells both constants were a median 2% above those of a method in VASP, whose static constant erred by about 25% against measured oxides. That one was 1.6 to 1.8 times too high for five of nine films with much La or Zr, and only 0.4 to 0.6 of the four highest measured constants, those of Nb₂O₅, SrTa₂O₆, LaLuO₃ and a bismuth borate.", "electronic_dielectric_constant": 3.79, "static_dielectric_constant": 14.3, "mean_born_charges_e": {"Hf": 4.86, "O": -2.22, "Si": 3.73, "Ti": 4.41, "Zr": 4.89}}, "run_times": ["r²SCAN+rVV10 relaxation, perturbation theory with a field and Allen–Feldman sums in our DFT code (102 atoms): 469 s on 16 vCPUs (AMD EPYC)."]}